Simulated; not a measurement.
{"formula": "La2Co2Cl", "space_group": "P-6m2", "property": "Bader charges", "method": {"name": "r²SCAN, with Bader's analysis of the density", "program": "our DFT code", "known_error": "In our tests on over 100 crystals, our DFT code's and VASP's mean charges of an element differed by 0.01 e in the median, and by about 0.3 e at most, in perchlorates, where our DFT code's match a calculation with all the electrons."}, "notes": ["Sites are numbered by element in the order of the structure's list, and are given only where an element's atoms differ by 0.05 e or more.", "A Bader charge is not an oxidation state: in a salt it's usually smaller, and in an alloy it also counts how the atoms share the space.", "Our own script averages the atoms' charges, and gives any maximum of the density on a bond between two like atoms of a non-metal or metalloid to those atoms.", "Electrons between the atoms, as in an electride, count as an atom's unless the density has a maximum there.", "The remaining notes are on the crystal's structure and ground state.", "r²SCAN can give a metal moments that are too large, or that the real one lacks, and can choose the wrong order."], "caution": "The crystal's structure or ground state is in some doubt; see the notes after the results.", "structure": {"cell": {"a": 4.04, "c": 8.414}, "sites": [["La", "2g", 0, 0, 0.2301], ["Co", "1c", "1/3", "2/3", 0], ["Co", "1e", "2/3", "1/3", 0], ["Cl", "1d", "1/3", "2/3", 0.5]], "relaxed_in": "r²SCAN", "starting_structure": "a calculated one, made by putting other elements into a structure from the Materials Project or the Crystallography Open Database and relaxing it with the learned potential PET-OMat"}, "values": {"mean_charges_e": {"La": 1.36, "Co": -0.92, "Cl": -0.89}, "charges_of_unlike_sites_e": {"Co1": -0.87, "Co2": -0.97}, "mean_basin_volumes_Å3": {"La": 25.0, "Co": 19.0, "Cl": 30.8}}, "ground_state": {"method": "r²SCAN", "program": "our DFT code", "energy_above_hull_meV_per_atom": 0, "magnetic_order": "ferromagnetic", "kind_of_order_is_decided_in_this_method": false}, "notes_on_the_results": {"notes": ["The remaining notes are on the crystal's structure and ground state.", "The magnetic order is undecided, since the lowest states are too close to rank with confidence."]}, "run_times": {"this_property": ["Our DFT code, r²SCAN single point with Bader charges (5 atoms, 864 k-points, spin-polarised): 2.3 min on 4 vCPUs (Intel Xeon)."]}}